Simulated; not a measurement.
{"series": "Monolayers of α-In₂Se₃'s type, with Se and X", "what_changes": "the element X", "about": "These values are gathered from the members' own records, and the series may have further members that aren't given here. A pair of members is compared in the methods that have both. The methods disagree on it if two put it in opposite orders, each by more than any stated margin, and it's otherwise too close to tell if one is within that margin. Signs are counted likewise. A percentage is null where the mean size is within the margin. Agreement between methods doesn't show that they're right.", "quantities": [{"quantity": "the size of the polarisation, in pC/m", "methods_and_checks": ["Plane-wave PAW DFT in VASP, for free-standing layers with static nuclei, each in its method's own structure. Any values in HSE06 or the RPA are instead single points on the r²SCAN+rVV10 structures. Each layer's type of structure is assumed, and it may never have been made in that form. The cell is hexagonal, with 5 atoms. In the polar form the planes are stacked as AbBcA from the bottom, so that the lower metal is fourfold and the upper one sixfold, and reversal swaps those. The polar shift is the middle anion's height over the metals' mean. A metal counts as sixfold if its second distance to that anion is under 1.38 times its first, unless both metals' are over 1.3 times and they have slid over 0.3 of the lattice constant from the stacking AbCaB. The barrier is the top of the path over the polar form, with that form's lattice held. Polarisations, energies and gaps weren't checked against measurements. r²SCAN+rVV10's polar displacements are 21% off those measured in bulk crystals."], "members": [{"member": "Al₂Se₃", "note": "In PBEsol and LDA another form lies lower.", "r²SCAN+rVV10": 17.25, "r²SCAN": 17.14, "PBEsol": 15.82, "LDA": 16.05, "HSE06": 17.31}, {"member": "Ga₂Se₃", "note": "Its own record lists a doubt.", "r²SCAN+rVV10": 11.38, "r²SCAN": 11.2, "PBEsol": 10.42, "LDA": 10.7, "HSE06": 11.77}, {"member": "In₂Se₃", "note": "In r²SCAN+rVV10, PBEsol and LDA another form lies lower. In LDA its path has a deeper well, and so a climb that is greater than the barrier. In PBEsol and LDA its energies are single points with 18×18 k-points, which is finer than in most cases.", "r²SCAN+rVV10": 12.06, "r²SCAN": 11.89, "PBEsol": 10.91, "LDA": 11.19, "HSE06": 12.36}], "agreement": {"margin": 0.1, "all methods": {"on_each_member's_sign": {"agree": 3, "disagree": 0}, "on_each_pair's_order": {"agree": 3, "disagree": 0}}, "r²SCAN against r²SCAN+rVV10": {"on_each_member's_sign": {"agree": 3, "disagree": 0}, "on_each_pair's_order": {"agree": 3, "disagree": 0}, "mean_difference": -0.153, "mean_absolute_difference_as_percent_of_the_mean_size": 1.1, "mean_absolute_difference_in_changes_between_members_as_percent_of_their_mean_size": 1.2}, "PBEsol against r²SCAN+rVV10": {"on_each_member's_sign": {"agree": 3, "disagree": 0}, "on_each_pair's_order": {"agree": 3, "disagree": 0}, "mean_difference": -1.18, "mean_absolute_difference_as_percent_of_the_mean_size": 8.7, "mean_absolute_difference_in_changes_between_members_as_percent_of_their_mean_size": 8.0}, "LDA against r²SCAN+rVV10": {"on_each_member's_sign": {"agree": 3, "disagree": 0}, "on_each_pair's_order": {"agree": 3, "disagree": 0}, "mean_difference": -0.917, "mean_absolute_difference_as_percent_of_the_mean_size": 6.8, "mean_absolute_difference_in_changes_between_members_as_percent_of_their_mean_size": 8.9}, "HSE06 against r²SCAN+rVV10": {"on_each_member's_sign": {"agree": 3, "disagree": 0}, "on_each_pair's_order": {"agree": 3, "disagree": 0}, "mean_difference": 0.25, "mean_absolute_difference_as_percent_of_the_mean_size": 1.8, "mean_absolute_difference_in_changes_between_members_as_percent_of_their_mean_size": 5.6}}}, {"quantity": "the barrier to uniform reversal with the lattice held, in meV per cell", "methods_and_checks": ["Plane-wave PAW DFT in VASP, for free-standing layers with static nuclei, each in its method's own structure. Any values in HSE06 or the RPA are instead single points on the r²SCAN+rVV10 structures. Each layer's type of structure is assumed, and it may never have been made in that form. The cell is hexagonal, with 5 atoms. In the polar form the planes are stacked as AbBcA from the bottom, so that the lower metal is fourfold and the upper one sixfold, and reversal swaps those. The polar shift is the middle anion's height over the metals' mean. A metal counts as sixfold if its second distance to that anion is under 1.38 times its first, unless both metals' are over 1.3 times and they have slid over 0.3 of the lattice constant from the stacking AbCaB. The barrier is the top of the path over the polar form, with that form's lattice held. Polarisations, energies and gaps weren't checked against measurements. r²SCAN+rVV10's polar displacements are 21% off those measured in bulk crystals."], "members": [{"member": "Al₂Se₃", "note": "In PBEsol and LDA another form lies lower.", "r²SCAN+rVV10": 144.93, "r²SCAN": 173.68, "PBEsol": 67.32, "LDA": 66.63, "HSE06": 139.08}, {"member": "Ga₂Se₃", "note": "Its own record lists a doubt.", "r²SCAN+rVV10": 42.11, "r²SCAN": 30.64, "PBEsol": 81.69, "LDA": 92.82, "HSE06": 27.68}, {"member": "In₂Se₃", "note": "In r²SCAN+rVV10, PBEsol and LDA another form lies lower. In LDA its path has a deeper well, and so a climb that is greater than the barrier. In PBEsol and LDA its energies are single points with 18×18 k-points, which is finer than in most cases.", "r²SCAN+rVV10": 36.13, "r²SCAN": 56.67, "PBEsol": 40.76, "LDA": 37.96, "HSE06": 75.16, "RPA@PBEsol": 35.7}], "agreement": {"margin": 0.5, "all methods": {"on_each_member's_sign": {"agree": 3, "disagree": 0}, "on_each_pair's_order": {"agree": 1, "disagree": 2}}, "r²SCAN against r²SCAN+rVV10": {"on_each_member's_sign": {"agree": 3, "disagree": 0}, "on_each_pair's_order": {"agree": 2, "disagree": 1}, "mean_difference": 12.6, "mean_absolute_difference_as_percent_of_the_mean_size": 27.2, "mean_absolute_difference_in_changes_between_members_as_percent_of_their_mean_size": 37.0}, "PBEsol against r²SCAN+rVV10": {"on_each_member's_sign": {"agree": 3, "disagree": 0}, "on_each_pair's_order": {"agree": 2, "disagree": 1}, "mean_difference": -11.1, "mean_absolute_difference_as_percent_of_the_mean_size": 54.6, "mean_absolute_difference_in_changes_between_members_as_percent_of_their_mean_size": 107.7}, "LDA against r²SCAN+rVV10": {"on_each_member's_sign": {"agree": 3, "disagree": 0}, "on_each_pair's_order": {"agree": 2, "disagree": 1}, "mean_difference": -8.59, "mean_absolute_difference_as_percent_of_the_mean_size": 58.6, "mean_absolute_difference_in_changes_between_members_as_percent_of_their_mean_size": 118.6}, "HSE06 against r²SCAN+rVV10": {"on_each_member's_sign": {"agree": 3, "disagree": 0}, "on_each_pair's_order": {"agree": 2, "disagree": 1}, "mean_difference": 6.25, "mean_absolute_difference_as_percent_of_the_mean_size": 26.6, "mean_absolute_difference_in_changes_between_members_as_percent_of_their_mean_size": 49.1}}}, {"quantity": "the energy with sixfold metals and the middle anion centred (AbCaB) over the polar form's, on that form's lattice, in meV per cell", "methods_and_checks": ["Plane-wave PAW DFT in VASP, for free-standing layers with static nuclei, each in its method's own structure. Any values in HSE06 or the RPA are instead single points on the r²SCAN+rVV10 structures. Each layer's type of structure is assumed, and it may never have been made in that form. The cell is hexagonal, with 5 atoms. In the polar form the planes are stacked as AbBcA from the bottom, so that the lower metal is fourfold and the upper one sixfold, and reversal swaps those. The polar shift is the middle anion's height over the metals' mean. A metal counts as sixfold if its second distance to that anion is under 1.38 times its first, unless both metals' are over 1.3 times and they have slid over 0.3 of the lattice constant from the stacking AbCaB. The barrier is the top of the path over the polar form, with that form's lattice held. Polarisations, energies and gaps weren't checked against measurements. r²SCAN+rVV10's polar displacements are 21% off those measured in bulk crystals."], "members": [{"member": "Al₂Se₃", "note": "In PBEsol and LDA another form lies lower.", "r²SCAN+rVV10": 288.39, "r²SCAN": 333.39, "PBEsol": 119.89, "LDA": 114.41, "HSE06": 295.13}, {"member": "Ga₂Se₃", "note": "Its own record lists a doubt.", "r²SCAN+rVV10": 463.84, "r²SCAN": 518.63, "PBEsol": 355.42, "LDA": 339.89, "HSE06": 515.83}, {"member": "In₂Se₃", "note": "In r²SCAN+rVV10, PBEsol and LDA another form lies lower. In LDA its path has a deeper well, and so a climb that is greater than the barrier. In PBEsol and LDA its energies are single points with 18×18 k-points, which is finer than in most cases.", "r²SCAN+rVV10": 88.73, "r²SCAN": 152.19, "PBEsol": 70.8, "LDA": 43.89, "HSE06": 198.87}], "agreement": {"margin": 0.5, "all methods": {"on_each_member's_sign": {"agree": 3, "disagree": 0}, "on_each_pair's_order": {"agree": 3, "disagree": 0}}, "r²SCAN against r²SCAN+rVV10": {"on_each_member's_sign": {"agree": 3, "disagree": 0}, "on_each_pair's_order": {"agree": 3, "disagree": 0}, "mean_difference": 54.4, "mean_absolute_difference_as_percent_of_the_mean_size": 19.4, "mean_absolute_difference_in_changes_between_members_as_percent_of_their_mean_size": 4.9}, "PBEsol against r²SCAN+rVV10": {"on_each_member's_sign": {"agree": 3, "disagree": 0}, "on_each_pair's_order": {"agree": 3, "disagree": 0}, "mean_difference": -98.3, "mean_absolute_difference_as_percent_of_the_mean_size": 35.1, "mean_absolute_difference_in_changes_between_members_as_percent_of_their_mean_size": 40.1}, "LDA against r²SCAN+rVV10": {"on_each_member's_sign": {"agree": 3, "disagree": 0}, "on_each_pair's_order": {"agree": 3, "disagree": 0}, "mean_difference": -114.0, "mean_absolute_difference_as_percent_of_the_mean_size": 40.8, "mean_absolute_difference_in_changes_between_members_as_percent_of_their_mean_size": 34.4}, "HSE06 against r²SCAN+rVV10": {"on_each_member's_sign": {"agree": 3, "disagree": 0}, "on_each_pair's_order": {"agree": 3, "disagree": 0}, "mean_difference": 56.3, "mean_absolute_difference_as_percent_of_the_mean_size": 20.1, "mean_absolute_difference_in_changes_between_members_as_percent_of_their_mean_size": 27.6}}}, {"quantity": "the polar shift, in Å", "methods_and_checks": ["Plane-wave PAW DFT in VASP, for free-standing layers with static nuclei, each in its method's own structure. Any values in HSE06 or the RPA are instead single points on the r²SCAN+rVV10 structures. Each layer's type of structure is assumed, and it may never have been made in that form. The cell is hexagonal, with 5 atoms. In the polar form the planes are stacked as AbBcA from the bottom, so that the lower metal is fourfold and the upper one sixfold, and reversal swaps those. The polar shift is the middle anion's height over the metals' mean. A metal counts as sixfold if its second distance to that anion is under 1.38 times its first, unless both metals' are over 1.3 times and they have slid over 0.3 of the lattice constant from the stacking AbCaB. The barrier is the top of the path over the polar form, with that form's lattice held. Polarisations, energies and gaps weren't checked against measurements. r²SCAN+rVV10's polar displacements are 21% off those measured in bulk crystals."], "members": [{"member": "Al₂Se₃", "note": "In PBEsol and LDA another form lies lower.", "r²SCAN+rVV10": 0.357, "r²SCAN": 0.356, "PBEsol": 0.376, "LDA": 0.374}, {"member": "Ga₂Se₃", "note": "Its own record lists a doubt.", "r²SCAN+rVV10": 0.361, "r²SCAN": 0.362, "PBEsol": 0.378, "LDA": 0.375}, {"member": "In₂Se₃", "note": "In r²SCAN+rVV10, PBEsol and LDA another form lies lower. In LDA its path has a deeper well, and so a climb that is greater than the barrier. In PBEsol and LDA its energies are single points with 18×18 k-points, which is finer than in most cases.", "r²SCAN+rVV10": 0.412, "r²SCAN": 0.413, "PBEsol": 0.429, "LDA": 0.426}], "agreement": {"margin": 0.01, "all methods": {"on_each_member's_sign": {"agree": 3, "disagree": 0}, "on_each_pair's_order": {"agree": 2, "disagree": 0, "too_close_to_tell": 1}}, "r²SCAN against r²SCAN+rVV10": {"on_each_member's_sign": {"agree": 3, "disagree": 0}, "on_each_pair's_order": {"agree": 2, "disagree": 0, "too_close_to_tell": 1}, "mean_difference": 0.000333, "mean_absolute_difference_as_percent_of_the_mean_size": 0.3, "mean_absolute_difference_in_changes_between_members_as_percent_of_their_mean_size": 3.6}, "PBEsol against r²SCAN+rVV10": {"on_each_member's_sign": {"agree": 3, "disagree": 0}, "on_each_pair's_order": {"agree": 2, "disagree": 0, "too_close_to_tell": 1}, "mean_difference": 0.0177, "mean_absolute_difference_as_percent_of_the_mean_size": 4.7, "mean_absolute_difference_in_changes_between_members_as_percent_of_their_mean_size": 3.6}, "LDA against r²SCAN+rVV10": {"on_each_member's_sign": {"agree": 3, "disagree": 0}, "on_each_pair's_order": {"agree": 2, "disagree": 0, "too_close_to_tell": 1}, "mean_difference": 0.015, "mean_absolute_difference_as_percent_of_the_mean_size": 4.0, "mean_absolute_difference_in_changes_between_members_as_percent_of_their_mean_size": 5.5}}}, {"quantity": "the gap, in eV", "methods_and_checks": ["Plane-wave PAW DFT in VASP, for free-standing layers with static nuclei, each in its method's own structure. Any values in HSE06 or the RPA are instead single points on the r²SCAN+rVV10 structures. Each layer's type of structure is assumed, and it may never have been made in that form. The cell is hexagonal, with 5 atoms. In the polar form the planes are stacked as AbBcA from the bottom, so that the lower metal is fourfold and the upper one sixfold, and reversal swaps those. The polar shift is the middle anion's height over the metals' mean. A metal counts as sixfold if its second distance to that anion is under 1.38 times its first, unless both metals' are over 1.3 times and they have slid over 0.3 of the lattice constant from the stacking AbCaB. The barrier is the top of the path over the polar form, with that form's lattice held. Polarisations, energies and gaps weren't checked against measurements. r²SCAN+rVV10's polar displacements are 21% off those measured in bulk crystals."], "members": [{"member": "Al₂Se₃", "note": "In PBEsol and LDA another form lies lower.", "r²SCAN+rVV10": 2.016, "r²SCAN": 2.057, "PBEsol": 1.553, "PBEsol with spin–orbit coupling": 1.489, "LDA": 1.51, "HSE06": 2.385}, {"member": "Ga₂Se₃", "note": "Its own record lists a doubt.", "r²SCAN+rVV10": 1.467, "r²SCAN": 1.439, "PBEsol": 1.011, "PBEsol with spin–orbit coupling": 1.007, "LDA": 0.997, "HSE06": 1.862}, {"member": "In₂Se₃", "note": "In r²SCAN+rVV10, PBEsol and LDA another form lies lower. In LDA its path has a deeper well, and so a climb that is greater than the barrier. In PBEsol and LDA its energies are single points with 18×18 k-points, which is finer than in most cases.", "r²SCAN+rVV10": 1.203, "r²SCAN": 1.196, "PBEsol": 0.796, "PBEsol with spin–orbit coupling": 0.768, "LDA": 0.752, "HSE06": 1.56}], "agreement": {"margin": 0.02, "all methods": {"on_each_member's_sign": {"agree": 3, "disagree": 0}, "on_each_pair's_order": {"agree": 3, "disagree": 0}}, "r²SCAN against r²SCAN+rVV10": {"on_each_member's_sign": {"agree": 3, "disagree": 0}, "on_each_pair's_order": {"agree": 3, "disagree": 0}, "mean_difference": 0.002, "mean_absolute_difference_as_percent_of_the_mean_size": 1.6, "mean_absolute_difference_in_changes_between_members_as_percent_of_their_mean_size": 8.5}, "PBEsol against r²SCAN+rVV10": {"on_each_member's_sign": {"agree": 3, "disagree": 0}, "on_each_pair's_order": {"agree": 3, "disagree": 0}, "mean_difference": -0.442, "mean_absolute_difference_as_percent_of_the_mean_size": 28.3, "mean_absolute_difference_in_changes_between_members_as_percent_of_their_mean_size": 6.9}, "PBEsol with spin–orbit coupling against r²SCAN+rVV10": {"on_each_member's_sign": {"agree": 3, "disagree": 0}, "on_each_pair's_order": {"agree": 3, "disagree": 0}, "mean_difference": -0.474, "mean_absolute_difference_as_percent_of_the_mean_size": 30.3, "mean_absolute_difference_in_changes_between_members_as_percent_of_their_mean_size": 11.3}, "LDA against r²SCAN+rVV10": {"on_each_member's_sign": {"agree": 3, "disagree": 0}, "on_each_pair's_order": {"agree": 3, "disagree": 0}, "mean_difference": -0.476, "mean_absolute_difference_as_percent_of_the_mean_size": 30.5, "mean_absolute_difference_in_changes_between_members_as_percent_of_their_mean_size": 6.8}, "HSE06 against r²SCAN+rVV10": {"on_each_member's_sign": {"agree": 3, "disagree": 0}, "on_each_pair's_order": {"agree": 3, "disagree": 0}, "mean_difference": 0.374, "mean_absolute_difference_as_percent_of_the_mean_size": 23.9, "mean_absolute_difference_in_changes_between_members_as_percent_of_their_mean_size": 4.7}}}]}